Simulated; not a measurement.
{"formula": "SrLa2Se4", "space_group": "I-42d", "property": "Seebeck coefficient against doping and temperature", "of": {"carriers": "electrons"}, "method": {"name": "Boltzmann equation at a constant relaxation time, on r²SCAN's bands with spin–orbit coupling and without rVV10", "program": "The DFT code and BoltzTraP2 26.3.1", "known_error": "In our only tests with gaps over 1 eV in r²SCAN, on three oxides and TiCoSb, whose gaps reach 2.2 eV, it fell short of all 14 measured coefficients, typically by a third."}, "notes": ["BoltzTraP2 interpolated the bands from 106 k-points that symmetry leaves distinct, and misses further points near the edges by about 1 meV.", "Each mass is that of one parabolic band with as many electrons and the same conductivity or Seebeck coefficient.", "The values without an axis are for grains of all orientations side by side.", "While one sign of carrier conducts, the coefficient depends on how the relaxation time changes with energy, and not on its length. The second set of values has scattering in proportion to the density of states, which in doped crystals missed measurements by more, nearly always falling short, and sometimes had the wrong sign.", "Doping only moves the Fermi level in the static crystal's bands, which is crude at 10²¹ per cm³. Phonon drag and polarons are left out, and whether the crystal can be so doped or so heated isn't calculated.", "The remaining notes are on the crystal's structure and ground state.", "The gap in r²SCAN+rVV10 is typically 20 to 30% too narrow, by our tests."], "caution": "The crystal's structure or ground state is in some doubt; see the notes after the results.", "values": {"net_doping_per_cm3": [1e+18, 1e+19, 1e+20, 1e+21], "seebeck_coefficient_microvolt_per_K": {"300 K": [-476, -287, -151, -98], "600 K": [-669, -473, -292, -151], "900 K": [-754, -557, -362, -185]}, "seebeck_coefficient_with_scattering_by_density_of_states_microvolt_per_K": {"300 K": [-378, -187, -32, -24], "600 K": [-515, -319, -135, -30], "900 K": [-608, -410, -218, -66]}, "seebeck_coefficient_by_axis_microvolt_per_K": {"a": {"300 K": [-475, -285, -143, -103], "600 K": [-667, -470, -290, -158], "900 K": [-760, -562, -368, -194]}, "c": {"300 K": [-478, -289, -161, -92], "600 K": [-671, -475, -293, -143], "900 K": [-749, -551, -356, -175]}}, "conductivity_over_relaxation_time_1e18_per_ohm_m_s": {"300 K": [0.035, 0.34, 2.6, 17], "600 K": [0.021, 0.21, 1.9, 15], "900 K": [0.015, 0.15, 1.5, 12]}, "conductivity_over_relaxation_time_by_axis_1e18_per_ohm_m_s": {"a": {"300 K": [0.029, 0.28, 2.2, 12], "600 K": [0.017, 0.17, 1.5, 12], "900 K": [0.012, 0.12, 1.2, 10]}, "c": {"300 K": [0.047, 0.45, 3.6, 25], "600 K": [0.029, 0.29, 2.7, 21], "900 K": [0.021, 0.21, 2.0, 17]}}, "fermi_level_above_the_conduction_band_bottom_eV": {"300 K": [-0.07, -0.01, 0.07, 0.19], "600 K": [-0.24, -0.12, 0.0, 0.16], "900 K": [-0.45, -0.27, -0.09, 0.11]}, "conductivity_mass_in_electron_masses": {"300 K": [0.81, 0.84, 1.1, 1.7], "600 K": [1.4, 1.4, 1.5, 1.9], "900 K": [1.9, 1.9, 1.9, 2.3]}, "seebeck_mass_in_electron_masses": {"300 K": [0.87, 0.92, 1.3, 3.5], "600 K": [1.9, 2.0, 2.2, 3.1], "900 K": [2.5, 2.5, 2.6, 2.8]}, "highest_power_factor_over_relaxation_time_1e10_W_per_m_K2_s": {"300 K": 16, "600 K": 34, "900 K": 43}, "doping_at_that_power_factor_per_cm3": {"300 K": 1e+21, "600 K": 1e+21, "900 K": 1e+21}, "seebeck_coefficient_at_that_power_factor_microvolt_per_K": {"300 K": -98, "600 K": -151, "900 K": -185}, "with_a_coefficient_of_at_least_100_microvolt_per_K": {"highest_power_factor_over_relaxation_time_1e10_W_per_m_K2_s": {"300 K": 16}, "doping_at_that_power_factor_per_cm3": {"300 K": 9e+20}, "seebeck_coefficient_at_that_power_factor_microvolt_per_K": {"300 K": -101}}, "gap_of_these_bands_eV": 2.13}, "structure": {"cell": {"a": 9.128, "c": 9.099}, "sites": [["Sr", "4a", 0, 0, 0], ["La", "8d", 0.3712, 0.25, 0.125], ["Se", "16e", 0.0751, 0.1743, 0.3056]], "relaxed_in": "r²SCAN+rVV10", "starting_structure": "a calculated one from the Materials Project"}, "ground_state": {"method": "r²SCAN+rVV10", "program": "dft", "energy_above_hull_meV_per_atom": 0, "magnetic_order": "none"}, "notes_on_the_results": {"notes": ["The bands have a gap of 2.13 eV, against a gap of 2.27 eV without spin–orbit coupling. r²SCAN puts empty f bands too low and filled ones too high, so these results would be unreliable if the narrow f bands of La lay near a band edge, which this calculation doesn't tell.", "Within 0.3 eV of their bottom, the conduction bands have minima at Γ (one valley), at Γ (one valley, 0.06 eV higher), at Γ (one valley, 0.16 eV higher), at Γ (one valley, shared by 2 bands, 0.21 eV higher) and further off at other points. Valleys with a barrier of under 15 meV between them count as one.", "The highest power factor is sought among the dopings of 10¹⁷ to 10²¹ per cm³ that give the coefficient the carriers' own sign, and leave the Fermi level within 0.5 eV of the gap. At 300, 600 and 900 K it is still rising at one of those limits. At 300 K its coefficient is under 100 μV/K in size, so the carriers' own conduction of heat would leave a poor thermoelectric.", "The remaining notes are on the crystal's structure and ground state.", "Learned potentials relaxed some other structures of this formula and put them higher, and DFT didn't calculate them, so one may still be lower."]}, "run_times": {"this_property": ["r²SCAN single point, 2 runs (14 atoms): 17 s (3×3×3 k-mesh) and 30 s (5×5×5 k-mesh) on 4 vCPUs (AMD EPYC).", "r²SCAN single point with band energies, 2 runs (14 atoms, 3×3×3 k-mesh): 21 s (bands at 6 k-points) and 52 s (bands at 37 k-points) on 4 vCPUs (AMD EPYC).", "r²SCAN+SOC single point with band energies, 3 runs (14 atoms, 3×3×3 k-mesh): from 26 s (bands at 31 k-points) to 64 s (bands at 85 k-points) on 16 vCPUs, summing to 2.5 min.", "BoltzTraP2, band interpolation and Boltzmann transport (14 atoms, 46 bands, 106 irreducible k-points): 10 s on 4 vCPUs (AMD EPYC).", "BoltzTraP2, band interpolation and search for valleys (14 atoms, 46 bands, 106 irreducible k-points): 3 s on 4 vCPUs (AMD EPYC).", "Together these used 50 vCPU-minutes."]}}